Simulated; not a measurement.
{"formula": "Hf3N4", "space_group": "C2/m", "property": "point defect", "of": {"defect": "interstitial Hf"}, "method": {"name": "r²SCAN supercell at one k-point, searched from several starting structures in PBEsol, corrected for its size, and set against HSE06's band edges", "program": "VASP 6.6.1, with our DFT code for the band edges and the permittivity, and pydefect 0.10.1 for the correction"}, "notes": ["Charges from +4 to +2 were calculated, in a supercell of 63 atoms whose images lie 9.6 Å apart. There, at one mean-value k-point, away from Γ, VASP relaxed nine defect structures with PBEsol, and then, with r²SCAN, the best at each charge that the defect held. A relaxation stops, often at its first step in the second functional, once it is predicted to gain under 4 meV more in the first or 8 meV in the second, and that gain is counted. One that runs out of steps may have up to 50 meV left. The size correction (after Kumagai and Oba) uses a static permittivity of 31 to 64 by axis.", "The remaining notes are on the crystal's structure and ground state.", "The gap in r²SCAN is typically 20 to 30% too narrow, by our tests."], "caution": "Some of these results are doubtful; see the notes after them.", "values": {"host_band_gap_eV": 1.89, "stable_charges": [4, 3, 2, 1, 0], "further_charges_may_be_stable": true, "transition_levels": [{"charges": "+4/+3", "above_valence_band_eV": 1.61, "below_conduction_band_eV": 0.28}, {"charges": "+3/+2", "above_valence_band_eV": 1.63, "below_conduction_band_eV": 0.25}, {"charges": "+2/+1", "above_valence_band_eV": 1.87, "below_conduction_band_eV": 0.02, "kind": "shallow donor"}, {"charges": "+1/0", "above_valence_band_eV": 1.88, "below_conduction_band_eV": 0.0, "kind": "shallow donor"}], "formation_energy_with_fermi_level_at_valence_band_top_eV": {"+4": -6.25, "+3": -4.64, "+2": -3.01, "+1": -1.14, "0": 0.74}, "formation_energy_with_fermi_level_in_mid_gap_eV": -2.48, "growth_for_these_energies": {"favours_the_defect": "most", "chemical_potentials_from_elements_at_0_K_eV": {"Hf": -2.35}, "in_equilibrium_with": ["solid Hf₇N₈ from OQMD"]}, "opposite_growth": {"chemical_potentials_from_elements_at_0_K_eV": {"Hf": -3.0}, "in_equilibrium_with": ["N₂ gas at 1000 K and 1 bar"], "adds_to_formation_energy_eV": 0.65}, "unpaired_electrons": {"+4": 0, "+3": 1, "+2": 0}}, "structure": {"cell": {"a": 10.579, "b": 3.201, "c": 5.631, "beta": 105.48}, "sites": [["Hf", "2a", 0, 0, 0], ["Hf", "4i", 0.2272, 0, 0.7262], ["N", "4i", 0.1547, 0, 0.3401], ["N", "4i", 0.3799, 0, 0.1098]], "relaxed_in": "r²SCAN", "starting_structure": "a calculated one from the Open Quantum Materials Database"}, "ground_state": {"method": "r²SCAN", "program": "our DFT code", "energy_above_hull_meV_per_atom": 0, "magnetic_order": "none"}, "notes_on_the_results": {"notes": ["Aligned by the mean electrostatic potential, HSE06's valence-band top lies 0.43 eV below r²SCAN's, and its conduction-band bottom 0.12 eV above r²SCAN's, whose gap is 1.33 eV with the supercell's settings. These values leave out spin–orbit coupling, which hardly changes the ground state's gap. Unless it is said below, a deep level stays put while those edges move, so its depth changes by that edge's shift.", "The level (+2/+1) is shallow: no supercell had that charge, and a hydrogen-like model with a calculated band mass of 0.55 free-electron masses binds it by roughly 0.018 eV. The level (+1/0) is shallow: no supercell had that charge, and a hydrogen-like model with a calculated band mass of 0.55 free-electron masses binds it by under 0.01 eV. At a charge of +3 and +2 the electron has a wide orbital made of the band's own states, so that electron's energy is counted from the conduction-band bottom, and moves with it from r²SCAN to HSE06.", "At a charge of +4, it has 6 N at 2.13 to 2.38 Å. At a charge of +3, with one unpaired electron, it has 6 N at 2.13 to 2.36 Å. At a charge of +2, it has 6 N at 2.13 to 2.34 Å.", "From its element at 0 K, whatever else that would form, it costs 2.35 eV less.", "The following capture's numbers are only for information, and aren't settled, since a carrier has a wide orbital, which so small a cell confines. At a charge of +3 the defect can capture a hole from the valence-band top, which frees 1.61 eV. The atoms then move, by 1.1 amu^½ Å in mass-weighted distance, and give 0.24 eV to phonons, so the emission peaks at 1.37 eV. Of that relaxation, 0.16 eV is the correction for the cell's size, mostly for the ions' polarisation beyond it. The motion and its forces are only those within the cell. By the forces that set off that motion, the phonons' mean energy is 54 meV, and so the Huang–Rhys factor is 4.5. That makes the band 0.27 eV wide at half its height in the cold, and 0.31 eV at 300 K. The two states' parabolas cross 1.9 eV up, which is the classical barrier to capture without light. Any error in HSE06's gap passes into these energies.", "Where Hf has a partly filled d or f shell, its levels are less sure, since r²SCAN misplaces such a shell. No run was made at a charge of +1 and 0, so a deeper state there isn't ruled out. No run was made at a negative charge, since the search stops where PBEsol shows no level of the defect's own for more electrons, so such a state isn't ruled out.", "N₂ is taken as no richer than at 1000 K and 1 bar, and all else is at 0 K. With the Fermi level less than 1.56 eV above the valence-band top its energy is below zero, so it would form until it had pushed the Fermi level back.", "The charge +3 is stable by only 0.01 eV, which is within this method's error, so it may not be stable at all. Each charge's spin was chosen at a k-point that splits degenerate levels, and in PBEsol unless another came close there, so a higher one may be the true one. Only its likeliest places were calculated, so a lower one may have been missed. Only the nearest neighbours are listed, so longer bonds may be left out."], "on_the_method": {"known_error": "This sort of defect wasn't checked systematically, but donors' levels deeper than 0.1 eV were 0.4 eV from measured ones on average, and anion vacancies' 0.6 eV; formation energies were 0.5 eV off for Schottky and Frenkel pairs, nearly all in halides, and a like calculation of neutral oxygen vacancies was 0.8 eV off."}}, "run_times": {"this_property": ["Our DFT code, r²SCAN single point (7 atoms, 108 k-points): 7 s on 4 vCPUs (Intel Xeon).", "Our DFT code, HSE06 single point with band energies (7 atoms, 196 k-points, bands at 4 k-points): 2.3 min on 16 vCPUs (Intel Xeon).", "Our DFT code, r²SCAN single point with band energies (7 atoms, 225 k-points, bands at 4 k-points): 10 s on 4 vCPUs (Intel Xeon).", "Our DFT code, r²SCAN DFPT Γ-point phonons, permittivity and Born charges with their ground state (7 atoms, 240 k-points, further k-points of its own for the field's response): 59 s on 16 vCPUs (AMD EPYC).", "pydefect, finite-size charge corrections, 14 runs: 2 to 4 s each on 4 vCPUs (Intel Xeon), summing to 38 s.", "Its runs, timed or not, include those on the perfect crystal, and any on an element, but not those behind its hull of competing phases."]}}